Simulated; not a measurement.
{"formula": "Y2OS2", "space_group": "P2_1/c", "property": "orbital make-up of the electronic states", "method": {"name": "r²SCAN, with Löwdin's projections of the states", "program": "our DFT code", "known_error": "In our tests on 61 crystals, our DFT code and VASP agreed within 0.05 eV on a centre and 1 point on a share nine times in ten, but another choice of orbitals often changes a share by 10 to 60% of itself, and typically moves a centre by 0.1 eV, or by 0.3 for an early metal's d and 0.7 for a metal's p."}, "notes": ["Our DFT code projects the states on free atoms' orbitals, made orthogonal by Löwdin's method, and our own script averages over energy, so counts and shares are approximate.", "A shell's centre is the mean energy of the middle 80% of its filled states, over all its element's atoms, and its marks are the means around their 10% and 90% points. Its count includes its share of the bonds, so a formally empty shell has one too.", "What a shell has below the lowest energy that is counted, as in the 2s bands of N, O and F, is left out, so its count can be short.", "Energies are from the valence-band top, and states are counted down to −12 eV. A shell may have gaps between its marks, so its centre is a mean and needn't be a level. Weight in a distant band can pull a mark far out, and the centre too.", "The shares of the highest filled and the lowest empty state are means over any states that are degenerate with them. Those within 0.3 eV can differ, since a flatter band nearby can outweigh that state.", "The rest of the states lies in shells that aren't named, such as most elements' outer s, or in no orbital, as between the atoms. Most metals' empty p shells aren't projected on, so their neighbours' counts and shares take in part of that weight.", "The d shell of Y is wide enough to take in part of the neighbours' states, so its weight in the filled states can be too high.", "The remaining notes are on the crystal's structure and ground state.", "The gap in r²SCAN is typically 20 to 30% too narrow, by our tests."], "caution": "The crystal's structure or ground state is in some doubt; see the notes after the results.", "structure": {"cell": {"a": 8.282, "b": 6.888, "c": 6.867, "beta": 99.46}, "sites": [["Y", "4e", 0.0759, 0.1446, 0.322], ["Y", "4e", 0.3611, 0.5543, 0.2499], ["O", "4e", 0.1166, 0.087, 0.6495], ["S", "4e", 0.1801, 0.6334, 0.5759], ["S", "4e", 0.4242, 0.2233, 0.4695]], "relaxed_in": "r²SCAN", "starting_structure": "a measured one from the Crystallography Open Database"}, "values": {"filled_shells": {"Y 4d": {"electrons_per_atom": 1.5, "centre_eV": -3.12, "lower_mark_eV": -9.3, "upper_mark_eV": -1.0}, "O 2p": {"electrons_per_atom": 4.9, "centre_eV": -3.1, "lower_mark_eV": -4.1, "upper_mark_eV": -1.5}, "S 3p": {"electrons_per_atom": 4.8, "centre_eV": -1.74, "lower_mark_eV": -3.4, "upper_mark_eV": -0.5}}, "shares_within_0.3_eV_of_the_valence_band_top_percent": {"S 3p": 85, "Y 4d": 7, "O 2p": 5, "the rest": 2}, "shares_within_0.3_eV_of_the_conduction_band_bottom_percent": {"Y 4d": 84, "S 3p": 6, "O 2p": 2, "the rest": 9}, "shares_of_the_highest_filled_state_percent": {"S 3p": 86, "O 2p": 6, "Y 4d": 6, "the rest": 2}, "shares_of_the_lowest_empty_state_percent": {"Y 4d": 87, "S 3p": 5, "O 2p": 2, "the rest": 7}}, "ground_state": {"method": "r²SCAN", "program": "our DFT code", "energy_above_hull_meV_per_atom": 11, "magnetic_order": "none"}, "notes_on_the_results": {"notes": ["The remaining notes are on the crystal's structure and ground state.", "Learned potentials relaxed some other structures of this formula and put them higher, and DFT didn't calculate them, so one may still be lower."]}, "run_times": {"this_property": ["Our DFT code, r²SCAN single point with density of states (20 atoms, 48 k-points, 448-point k-mesh for the density of states): 22 s on 16 vCPUs (AMD EPYC)."]}}